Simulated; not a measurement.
{"formula": "SrHfF6", "space_group": "Cmme", "property": "band gap", "method": {"name": "HSE06, without phonons or spin–orbit coupling, but for the values that name the coupling", "program": "dft"}, "notes": ["The change that spin–orbit coupling makes to the gap is from HSE06 made self-consistent with it.", "Coordinates of k are in the reciprocal axes of the conventional cell."], "structure": {"cell": {"a": 7.502, "b": 10.926, "c": 5.321}, "sites": [["Sr", "4g", 0, 0.25, 0.4527], ["Hf", "4a", 0.25, 0, 0], ["F", "8m", 0, 0.0756, 0.1535], ["F", "16o", 0.189, 0.1279, 0.7395]], "relaxed_in": "r²SCAN", "starting_structure": "a calculated one from the Open Quantum Materials Database"}, "values": {"band_gap_eV": 9.64, "gap_type": "direct", "valence_top_at": "zone-boundary point k = (0, 1, 0)", "conduction_bottom_at": "zone-boundary point k = (0, 1, 0)", "least_direct_gap_eV": 9.64, "band_gap_with_spin_orbit_eV": 9.6, "least_direct_gap_with_spin_orbit_eV": 9.6}, "ground_state": {"method": "r²SCAN", "program": "dft", "energy_above_hull_meV_per_atom": 0, "band_gap_eV": 8.04, "band_gap_with_spin_orbit_eV": 8.0, "magnetic_order": "none"}, "notes_on_the_results": {"on_the_method": {"known_error": "In our tests on 19 halides to which it gave over 6 eV, HSE06 was 2 eV narrower than the measured gap on average."}}, "run_times": {"this_property": ["HSE06 single point with band energies, 2 runs (16 atoms, 36 k-points): 19 s (bands at 1 k-point) and 22 s (bands at 4 k-points) on 16 vCPUs (AMD EPYC).", "HSE06+SOC single point with band energies (16 atoms, 36 k-points, bands at 1 k-point): 94 s on 32 vCPUs (AMD EPYC).", "Together these used 61 vCPU-minutes."]}}